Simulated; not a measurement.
{"formula": "SrYPt2", "space_group": "P4/mmm", "property": "plasma frequency and Fermi velocity", "method": {"name": "r²SCAN", "program": "The DFT code and BoltzTraP2 26.3.1", "known_error": "In our tests on 28 metals, its plasma frequencies missed the measured ones by 13% in the median and were mostly too high, most of all in the magnets Fe and FeSn, at 1.7 and 2.6 times the measured."}, "notes": ["BoltzTraP2 interpolated the bands from 216 irreducible k-points. The sums over the Fermi surface are at 300 K, without spin–orbit coupling. The plasma frequency is Drude's, unscreened. All electrons are taken to have one mean free path λ, which isn't calculated. Correlations that make electrons heavier are left out."], "structure": {"cell": {"a": 3.546, "c": 7.288}, "sites": [["Sr", "1a", 0, 0, 0], ["Y", "1b", 0, 0, 0.5], ["Pt", "2h", 0.5, 0.5, 0.2875]], "relaxed_in": "r²SCAN", "starting_structure": "a calculated one from the Alexandria database"}, "values": {"plasma_frequency_eV": 5.46, "rms_fermi_velocity_1e5_m_per_s": 7.68, "resistivity_times_mean_free_path_1e-16_ohm_m2": 13.4, "lowest_plasma_frequency_eV": 5.28, "highest_plasma_frequency_eV": 5.54, "resistivity_times_mean_free_path_along_best_axis_1e-16_ohm_m2": 13.3, "resistivity_times_mean_free_path_along_worst_axis_1e-16_ohm_m2": 13.6}, "ground_state": {"method": "r²SCAN", "program": "dft", "energy_above_hull_meV_per_atom": 41, "magnetic_order": "none"}, "notes_on_the_results": {"notes": ["The plasma frequency is 5.54 eV in the ab plane and 5.28 along c, with a root mean square of 5.46. On their own k-mesh, these sums have 0.44 states per eV and atom at the Fermi level.", "The resistivity times λ is 13.3 × 10⁻¹⁶ Ω m² in the ab plane and 13.6 along c, with a harmonic mean of 13.4.", "The remaining notes are on the crystal's structure and ground state.", "Another structure of this formula, one built by analogy with a form of LuYPt₂, in space group Pmn2_1, lies 34 meV per atom below the crystal."]}, "run_times": {"this_property": ["r²SCAN single point with band energies, 3 runs (4 atoms, 486 k-points): from 9 s (bands at 90 k-points) to 16 s (bands at 216 k-points) on 4 vCPUs (AMD EPYC), summing to 38 s.", "BoltzTraP2, band interpolation and Boltzmann transport, 2 runs (4 atoms, 4 bands): 8 s (216 irreducible k-points) and 9 s (90 irreducible k-points) on 4 vCPUs (Intel Xeon).", "Together these used 3.7 vCPU-minutes."]}}